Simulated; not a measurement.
{"formula": "La7SiBi2N2", "space_group": "I4/mmm", "property": "relaxed structure and formation energy", "method": {"name": "r²SCAN+rVV10", "program": "dft"}, "notes": ["A learned potential took the relaxation's first steps, and DFT finished it. No distortion of lower symmetry was looked for, except any that an order of spins or orbitals brings, so the crystal may be unstable against one.", "The values with spin–orbit coupling rest on a further run, with no atom moved. All the others leave it out.", "The hull is built from a list of measured and predicted phases of these elements, in the same method. Most of those were relaxed by a learned potential and then loosely by DFT, which in a few left the potential's cell as it was.", "Without spin–orbit coupling, which lowers free atoms of Tl, Pb, Bi and Po, the cohesive energy is too high.", "The states at the Fermi level are averaged over about 0.1 eV.", "A label such as La1 counts that element's sites, in the structure's order.", "Our list of phases has no other structure of this formula, so none was compared."], "values": {"formation_energy_eV_per_atom": -1.138, "energy_above_hull_meV_per_atom": 30, "cohesive_energy_eV_per_atom": 5.23, "band_gap_eV": 0.0, "states_at_fermi_level_per_eV_per_atom": 0.75, "unenhanced_sommerfeld_coefficient_mJ_per_K2_per_mol_of_atoms": 1.76, "density_g_per_cm3": 7.23, "volume_Å3_per_atom": 27.7, "magnetic_order": "none", "formation_energy_with_spin_orbit_eV_per_atom": -1.129, "band_gap_with_spin_orbit_eV": 0.0, "states_at_fermi_level_with_spin_orbit_per_eV_per_atom": 0.75, "dimensions_of_bonding": 3, "is_polar": false, "nearest_neighbours_Å": {"La–N": 2.42, "La–Si": 3.4, "La–Bi": 3.42}, "neighbours": {"La1": "2 N at 2.67 Å (180° apart), 8 La at 3.40 Å and 4 Si at 3.53 Å", "La2": "1 N at 2.42 Å, 5 Bi (1 at 3.42 and 4 at 3.54 Å) and 4 La at 3.74 Å", "La3": "2 N at 2.52 Å (163° apart), 8 La (2 at 3.40, 4 at 3.53 and 2 at 3.74 Å), 2 Si at 3.40 Å and 2 Bi at 3.56 Å", "Si": "12 La (8 at 3.40 and 4 at 3.53 Å) [cuboctahedron]", "Bi": "9 La (1 at 3.42, 4 at 3.54 and 4 at 3.56 Å)", "N": "6 La (1 at 2.42, 4 at 2.52 and 1 at 2.67 Å) [NLa₆ octahedron, uneven bonds, angles 82 to 98°]"}, "lowest_mixture_of_other_formulas": [{"formula": "La5SiBi2", "space_group": "Pnma", "share_of_atoms": 0.444, "formation_energy_eV_per_atom": -0.944, "structure_is_by_analogy": true}, {"formula": "La4N3", "space_group": "R-3m", "share_of_atoms": 0.259, "formation_energy_eV_per_atom": -1.388, "structure_is_from": "OQMD"}, {"formula": "La2BiN", "space_group": "P4/nmm", "share_of_atoms": 0.222, "formation_energy_eV_per_atom": -1.521, "structure_is_from": "the Materials Project"}, {"formula": "La5Si3", "space_group": "I4/mcm", "share_of_atoms": 0.074, "formation_energy_eV_per_atom": -0.685, "structure_is_from": "the Materials Project"}], "energy_above_that_mixture_meV_per_atom": 30}, "structure": {"cell": {"a": 4.989, "c": 26.709}, "sites": [["La", "2a", 0, 0, 0], ["La", "4e", 0, 0, 0.1906], ["La", "8g", 0, 0.5, 0.0863], ["Si", "2b", 0, 0, 0.5], ["Bi", "4e", 0, 0, 0.3188], ["N", "4e", 0, 0, 0.1001]], "relaxed_in": "r²SCAN+rVV10", "before_relaxation": {"source": "a calculated one from the Alexandria database", "space_group": "I4/mmm", "cell": {"a": 5.015, "c": 26.821}, "sites": [["La", "2a", 0, 0, 0], ["La", "4e", 0, 0, 0.1902], ["La", "8g", 0, 0.5, 0.0864], ["Si", "2b", 0, 0, 0.5], ["Bi", "4e", 0, 0, 0.3187], ["N", "4e", 0, 0, 0.0986]]}}, "notes_on_the_results": {"notes": ["The formation energy is relative to double hcp La, diamond Si, rhombohedral Bi and N₂ molecules.", "No lower state came from starting with parallel spins. The first, coarse run had moments, which died in the relaxation."], "on_the_method": {"known_error": "On compounds with a large volume per atom in our tests, it missed measured formation enthalpies by 0.06 eV per atom and volumes by 1.7% on average. Its competing phases and elements may have used any of our builds. Put on one zero, their energies agreed within 0.13 meV per atom in nine of ten, but about one magnetic run in fifty ended in another state."}}, "run_times": {"relaxation_and_ground_state": ["The learned potential PET-MAD, first guess at the structure, which DFT may not use (12 atoms): 9 s on 4 vCPUs (AMD EPYC).", "r²SCAN+rVV10 single point, 5 runs (12 atoms): from 15 s (100 k-points, light settings) to 23 s (100 k-points, spin-polarised, light settings) on 4 vCPUs (AMD EPYC), summing to 1.7 min.", "r²SCAN+rVV10 relaxation (12 atoms, 128 k-points, spin-polarised, 6 steps): 28 s on 16 vCPUs (AMD EPYC).", "r²SCAN+rVV10 single point with band energies (12 atoms, 128 k-points, bands at 91 k-points): 14 s on 16 vCPUs (AMD EPYC).", "r²SCAN+rVV10 single point with density of states (12 atoms, 64 k-points, 512-point k-mesh for the density of states): 10 s on 16 vCPUs (AMD EPYC).", "r²SCAN+rVV10+SOC single point with density of states (12 atoms, 64 k-points, 512-point k-mesh for the density of states): 32 s on 16 vCPUs (AMD EPYC).", "Together these used 30 vCPU-minutes."]}}